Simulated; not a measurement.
{"formula": "KCu2VS4", "space_group": "Ama2", "property": "orbital make-up of the electronic states", "method": {"name": "r²SCAN, with Löwdin's projections of the states", "program": "our DFT code", "known_error": "In our tests on 61 crystals, our DFT code and VASP agreed within 0.05 eV on a centre and 1 point on a share nine times in ten, but another choice of orbitals often changes a share by 10 to 60% of itself, and typically moves a centre by 0.1 eV, or by 0.3 for an early metal's d and 0.7 for a metal's p."}, "notes": ["Our DFT code projects the states on free atoms' orbitals, made orthogonal by Löwdin's method, and our own script averages over energy, so counts and shares are approximate.", "A shell's centre is the mean energy of the middle 80% of its filled states, over all its element's atoms, and its marks are the means around their 10% and 90% points. Its count includes its share of the bonds, so a formally empty shell has one too.", "Energies are from the valence-band top, and states are counted down to −12 eV, or −17 for K 3p, V 3d and S 3p. A shell may have gaps between its marks, so its centre is a mean and needn't be a level. Weight in a distant band can pull a mark far out, and the centre too.", "The shares of the highest filled and the lowest empty state are means over any states that are degenerate with them. Those within 0.3 eV can differ, since a flatter band nearby can outweigh that state.", "The rest of the states lies in shells that aren't named, such as most elements' outer s, or in no orbital, as between the atoms. Most metals' empty p shells aren't projected on, so their neighbours' counts and shares take in part of that weight.", "The remaining notes are on the crystal's structure and ground state.", "r²SCAN puts Cu's and Ag's filled d levels too high, so such a compound's gap is typically 0.6 to 1.1 eV too narrow, and can close."], "structure": {"cell": {"a": 7.345, "b": 17.975, "c": 5.368}, "sites": [["K", "4b", 0.25, 0.1822, 0], ["Cu", "4a", 0, 0, 0.2585], ["Cu", "4b", 0.25, 0.393, 0.2407], ["V", "4b", 0.25, 0.3906, 0.741], ["S", "4b", 0.25, 0.2938, 0.5049], ["S", "4b", 0.25, 0.4923, 0.5063], ["S", "8c", 0.0072, 0.3915, 0.976]], "relaxed_in": "r²SCAN", "starting_structure": "a calculated one from the Materials Project"}, "values": {"filled_shells": {"K 3p": {"electrons_per_atom": 6.0, "centre_eV": -13.96, "lower_mark_eV": -14.1, "upper_mark_eV": -13.8}, "Cu 3d": {"electrons_per_atom": 9.6, "centre_eV": -2.46, "lower_mark_eV": -4.2, "upper_mark_eV": -1.0}, "V 3d": {"electrons_per_atom": 3.9, "centre_eV": -2.98, "lower_mark_eV": null, "upper_mark_eV": -1.2}, "S 3p": {"electrons_per_atom": 4.7, "centre_eV": -3.27, "lower_mark_eV": -5.1, "upper_mark_eV": -0.8}}, "shares_within_0.3_eV_of_the_valence_band_top_percent": {"S 3p": 58, "Cu 3d": 37, "V 3d": 3, "the rest": 2}, "shares_within_0.3_eV_of_the_conduction_band_bottom_percent": {"V 3d": 66, "S 3p": 22, "Cu 3d": 7, "the rest": 5}, "shares_of_the_highest_filled_state_percent": {"S 3p": 63, "Cu 3d": 35, "V 3d": 1, "the rest": 2}, "shares_of_the_lowest_empty_state_percent": {"V 3d": 72, "S 3p": 18, "Cu 3d": 6, "the rest": 4}}, "ground_state": {"method": "r²SCAN", "program": "our DFT code", "energy_above_hull_meV_per_atom": 0, "magnetic_order": "none"}, "notes_on_the_results": {"notes": ["Part of V 3d lies far down, among the s bands, which pull its lower mark down to −6.7 eV, so that isn't given as a value.", "The highest energy at which K 3p holds most of the states is −13.81 eV, with no empty range between that and the next filled states."]}, "run_times": {"this_property": ["Our DFT code, r²SCAN single point with density of states (16 atoms, 100 k-points, 968-point k-mesh for the density of states): 76 s on 16 vCPUs (AMD EPYC)."]}}